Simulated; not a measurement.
{"formula": "Pt7Cu", "space_group": "Fm-3m", "property": "surface energy and work function", "of": {"face": "(1 1 0)", "terminations": ["4 Pt, with Pt3Cu at 1.38 Å beneath it as cut", "Pt3Cu, with 4 Pt at 1.38 Å beneath it as cut"]}, "method": {"name": "r²SCAN on a slab", "program": "dft", "known_error": "In our r²SCAN tests, work functions were 0.2 eV too low on average and up to 0.7 (37 faces of 16 crystals), and five elements' mean surface energies within 21% of measurement; compounds' are untested."}, "notes": ["The surface stress is rough: in our test on one face of a metal, it went from 0.8 to 1.9 N/m with the mesh and the thickness.", "The cut breaks 41.8 Pt–Pt (2.76 Å) and 13.9 Pt–Cu (2.76 Å) bonds per nm², for the two new faces together.", "The slab's two sides differ, so its energy and stress are their means, and any pair of numbers is in the order of the terminations.", "The slab is bare and stoichiometric. A learned potential (PET-OMat) chose its cut and starting positions, from which r²SCAN relaxed it, with its middle held. A reconstruction may have been missed, and no other thickness was tried.", "The values leave out spin–orbit coupling."], "structure": {"cell": {"a": 7.806}, "sites": [["Pt", "4a", 0, 0, 0], ["Pt", "24d", 0, 0.25, 0.25], ["Cu", "4b", 0.5, 0.5, 0.5]], "relaxed_in": "r²SCAN", "starting_structure": "a measured one from the Crystallography Open Database", "slab": {"atoms": 32, "thickness_A": 11.0, "surface_cell": {"a": 5.52, "b": 7.81, "gamma": 90.0}}}, "values": {"mean_surface_energy_J_per_m2": 2.14, "work_function_eV": [5.13, 5.14], "mean_tensile_surface_stress_averaged_over_directions_N_per_m": 2.1, "outer_atoms_move_out_from_slab_middle_A": [{"Pt": -0.11}, {"Pt": -0.12, "Cu": -0.13}]}, "ground_state": {"method": "r²SCAN", "program": "dft", "energy_above_hull_meV_per_atom": 0, "magnetic_order": "none"}, "notes_on_the_results": {"notes": ["Another cut of this face gives 1.98 J/m²."]}, "run_times": {"this_property": ["The learned potential PET-OMat, first guess at the structure, which DFT may not use (8 atoms): 7 s on 4 vCPUs (AMD EPYC).", "The learned potential PET-OMat, screening and relaxations of candidate slabs, 3 runs (at most 112 atoms): from 24 s (1 face) to 56 s (7 faces) on 16 vCPUs, summing to 1.8 min.", "r²SCAN relaxation in a fixed cell, 4 runs (cell with vacuum): from 71 s (24 atoms, 49 k-points, 4 steps) to 8.5 min (32 atoms, 35 k-points, 4 steps) on 16 vCPUs, summing to 17 min.", "r²SCAN single point, 4 runs (cell with vacuum): from 37 s (24 atoms, 100 k-points) to 3.1 min (32 atoms, 70 k-points) on 16 vCPUs (AMD EPYC), summing to 6.8 min.", "r²SCAN single point, 3 runs (8 atoms): from 1.8 min (1,500 k-points) to 3.1 min (1,680 k-points) on 4 vCPUs (Intel Xeon), summing to 6.7 min.", "Together these used 7.2 vCPU-hours.", "These runs were for 4 cuts of its faces together."]}}